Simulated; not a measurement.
{"formula": "Se", "space_group": "C222_1", "property": "piezoelectric response", "method": {"name": "r²SCAN+rVV10, from the Berry phases and stresses of strained cells, the Born charges and the vibrations at Γ, at 0 K, with the response to a field in r²SCAN", "program": "dft", "known_error": "In our tests of r²SCAN on three crystals like wurtzite, d₃₃ was 2 to 20% from the measured one, and a soft crystal's coefficients, or those whose electrons' and atoms' parts largely cancel, can be much further off."}, "notes": ["The coefficients are the independent ones of one domain, in Voigt's notation, with x along a and y in the plane of a and b. e is for a held strain, and d for a free crystal. Both change sign in the inverted crystal.", "The remaining notes are on the crystal's structure and ground state.", "The gap in r²SCAN+rVV10 is typically 20 to 30% too narrow, by our tests."], "caution": "Some of these results are doubtful; see the notes after them.", "values": {"largest_longitudinal_e_C_per_m2": 0.24, "largest_longitudinal_d_pC_per_N": 24.5, "largest_shear_d_pC_per_N": null, "size_of_hydrostatic_d_pC_per_N": 0.0, "largest_longitudinal_g_mV_m_per_N": 305, "largest_thickness_coupling_k2_percent": 3.4, "largest_shear_thickness_coupling_k2_percent": 12.1, "largest_clamped_film_e31f_C_per_m2": 0.33, "largest_harvesting_figure_GPa": 1.4, "e_C_per_m2": {"e14": -0.23, "e25": -0.21, "e36": -0.17}, "d_pC_per_N": null, "elastic_constants_GPa": {"C11": 40.3, "C12": 2.9, "C13": -0.3, "C22": 18.7, "C23": 17.8, "C33": 25.7, "C44": 13.6, "C55": 3.1, "C66": 4.0}}, "structure": {"cell": {"a": 5.476, "b": 8.502, "c": 5.019}, "sites": [["Se", "8c", 0.1933, 0.1049, 0.1689]], "relaxed_in": "r²SCAN+rVV10", "starting_structure": "a calculated one from the Alexandria database"}, "ground_state": {"method": "r²SCAN+rVV10", "program": "dft", "energy_above_hull_meV_per_atom": 39, "magnetic_order": "none"}, "notes_on_the_results": {"notes": ["Those differ slightly, which adds to the error of any difference between the runs, and can by itself fail a check.", "Strain coefficients, for a free crystal, as calculated but too unsure to count: d₁₄ = −17.1, d₂₅ = −68.3 and d₃₆ = −42.0 pC/N.", "The longitudinal e is largest in size along (x, y, z) = (0.58, 0.58, 0.58), at −0.24 C/m². Of that, −0.11 comes from the electrons with the atoms held, and −0.13 from the atoms' shifts, to which the vibration at 127 cm⁻¹ gives −0.07.", "A plate's most nearly longitudinal thickness vibration has a coupling k² of up to 3.4%, with the plate's normal along (x, y, z) = (0.63, 0.60, 0.49). Along it, the static permittivity with the cell held is 7.9, and the stiffness against stretching is 22 GPa. A shear thickness vibration's k² is up to 12.1%, with the normal along (x, y, z) = (0.00, 0.72, 0.69). Its motion is along (x, y, z) = (1.00, 0.00, 0.00), with an e of 0.19 C/m² in size and a stiffness at zero field of 3.6 GPa. The static permittivity along that normal is 8.3.", "In a film that its substrate holds in the plane, the transverse coefficient e₃₁,f, which is the charge on its faces for a stretch in the plane, is up to 0.33 C/m² in size, with the film's normal along (x, y, z) = (0.30, 0.67, 0.68). With that normal, e₃₁,f is +0.33 C/m² for a stretch along (x, y, z) = (0.95, −0.14, −0.29), against +0.11 for one across that. Of the +0.33, +0.04 comes from the electrons with the atoms held, and +0.29 from the atoms' shifts, to which the vibration at 127 cm⁻¹ gives +0.18. The harvesting figure e₃₁,f²/ε is up to 1.4 GPa, with the normal along (x, y, z) = (0.32, 0.73, 0.61), where the film's relative permittivity is 8.6.", "The strain coefficients d are too unsure to count one by one, since together they would change by more than a quarter with C₁₁, C₂₂, … C₆₆ each 1 GPa stiffer and the vibrations stiffer by their likely error. Most of that change comes from the elastic constants. So stiffened, the largest shear coefficient would be 47.9 pC/N. The largest longitudinal d is less sensitive, and is 24.5 pC/N in size, with the field along (x, y, z) = (0.58, 0.58, 0.58). A plate's largest voltage coefficient g is less sensitive, and is 305 mV m/N in size, with the field along (x, y, z) = (0.59, 0.59, 0.54). The crystal isn't polar, so an equal pressure on all sides gives no polarisation.", "Those oversensitive figures came out as follows: the largest shear coefficient 68.3 pC/N.", "The remaining notes are on the crystal's structure and ground state.", "The crystal's relaxation began in space group P1 with 4 atoms in the primitive cell, and ended within 0.03 Å of the higher symmetry of space group C222_1.", "Another structure of this formula, a measured one (COD 9008579) in space group P3_221, lies 39 meV per atom below the crystal."]}, "run_times": {"this_property": ["r²SCAN+rVV10 finite-difference Γ-point phonons with their ground state (4 atoms, 144 k-points): 3.1 min on 16 vCPUs (AMD EPYC).", "r²SCAN DFPT permittivity and Born charges with their ground state (4 atoms, 144 k-points, 288-point k-mesh for the field's response in a reduced basis, 1,200-point k-mesh for the sum of the electric susceptibility): 80 s on 16 vCPUs (Intel Xeon).", "r²SCAN+rVV10 single point with Berry-phase polarisation (4 atoms, 7×7×7 k-mesh): 1.8 min on 4 vCPUs (Intel Xeon).", "r²SCAN+rVV10 single point with Berry-phase polarisation, 12 runs (4 atoms, 7×7×7 k-mesh): 39 to 43 s each on 4 vCPUs (Intel Xeon), summing to 8.1 min.", "Together these used 1.8 vCPU-hours."]}}